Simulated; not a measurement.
{"formula": "P2N6H10S", "space_group": "P2_1/c", "property": "point defect", "of": {"defect": "Si on N's site", "site": ["N", "4e", 0.0125, 0.5631, 0.2424]}, "method": {"name": "DD-RSH-CAM supercell at one k-point, with the atoms held where r²SCAN+rVV10 left them after a search in PBEsol, and corrected for its size", "program": "VASP 6.6.1, with our DFT code for the band gap and the permittivities, and pydefect 0.10.1 for the correction", "known_error": "Four deep acceptors' levels were 0.4 to 1.2 eV deeper than measured."}, "notes": ["Only the nearest neighbours are listed, so longer bonds may be left out.", "The remaining notes are on the crystal's structure and ground state.", "In a crystal of molecules, the gap in r²SCAN+rVV10 was typically 35 to 45% narrower than by G₀W₀ in our tests."], "caution": "Some of these results are doubtful; see the notes after them.", "values": {"host_band_gap_eV": 7.3, "stable_charges": [1, -1], "transition_levels": [{"charges": "+1/-1", "above_valence_band_eV": 3.92, "below_conduction_band_eV": 3.39}]}, "structure": {"cell": {"a": 9.954, "b": 7.555, "c": 9.862, "beta": 107.38}, "sites": [["P", "4e", 0.1345, 0.0851, 0.2152], ["P", "4e", 0.3074, 0.6985, 0.6583], ["N", "4e", 0.0125, 0.5631, 0.2424], ["N", "4e", 0.0803, 0.2203, 0.0761], ["N", "4e", 0.1689, 0.6159, 0.6813], ["N", "4e", 0.2995, 0.5895, 0.1267], ["N", "4e", 0.339, 0.6026, 0.523], ["N", "4e", 0.4389, 0.6881, 0.8076], ["H", "4e", -0.0053, 0.1758, -0.0031], ["H", "4e", 0.0186, 0.0389, 0.6769], ["H", "4e", 0.0581, 0.6766, 0.2208], ["H", "4e", 0.1569, 0.242, 0.5329], ["H", "4e", 0.2691, 0.542, 0.0261], ["H", "4e", 0.263, 0.5242, 0.4601], ["H", "4e", 0.2971, 0.4998, 0.2027], ["H", "4e", 0.3993, 0.6631, 0.4693], ["H", "4e", 0.4516, 0.5649, 0.8517], ["H", "4e", 0.4687, 0.2347, 0.7032], ["S", "4e", 0.2975, 0.2078, 0.3538]], "relaxed_in": "r²SCAN+rVV10", "starting_structure": "a calculated one from the Materials Project"}, "ground_state": {"method": "r²SCAN+rVV10", "program": "our DFT code", "energy_above_hull_meV_per_atom": 0, "magnetic_order": "none"}, "notes_on_the_results": {"notes": ["Charges from +1 to −1 were calculated, in a supercell of 152 atoms whose images lie 11.7 Å apart. There, at one mean-value k-point, away from Γ, VASP relaxed twelve defect structures with PBEsol, and then, with r²SCAN+rVV10, the best at each charge that the defect held. A relaxation stops, often at its first step in the second functional, once it is predicted to gain under 4 meV more in the first or 8 meV in the second, and that gain is counted. One that runs out of steps may have up to 50 meV left. The size correction (after Kumagai and Oba) uses a static permittivity of 4.4 to 6.3 by axis. Of two sites it is on the one that is lowest at a charge of −1, by 0.84 eV in PBEsol. Its other charges were started only there, and on another site its levels may differ. Of the six sites that N has, only three were calculated.", "VASP then ran DD-RSH-CAM on three of the defect's structures and on the perfect cell, with the atoms held. Those are the states that were stable in r²SCAN or might become so, and the hybrid hasn't tested any other charge. The valence-band top is the perfect cell's highest level, moved by r²SCAN's step from its k-point to the true top, and the gap of 7.3 eV is DD-RSH-CAM's by our DFT code. DD-RSH-CAM's share of exact exchange falls from 100% at short range to 33% at long range, which is the inverse of the crystal's electronic permittivity, and is half way between at 0.4 Å.", "As the Fermi level rises through the gap, the defect's charge goes from +1 to −1. (+1/−1) lies 3.92 eV above the valence-band top and 3.39 eV below the conduction-band bottom. It takes more than one electron at once (negative U), and there the charge 0 lies 0.18 eV higher.", "Counting from the valence-band top, the study from r²SCAN+rVV10's energies, in HSE06's gap of 5.7 eV, has (+1/−1) at 2.80 eV. That puts (+1/−1) 2.85 eV below HSE06's conduction-band bottom.", "At a charge of −1, it has 2 H at 1.51 Å and 1 P at 2.22 Å, where N had 2 H at 1.02 Å and 1 P at 1.65 Å, and lies 0.6 Å off the site, and one H atom has moved 1.3 Å off its site. At a charge of +1, it has 2 H at 1.47 Å and 1 P at 2.28 Å, where N had 2 H at 1.02 Å and 1 P at 1.65 Å, and lies 0.7 Å off the site, and 3 H atoms have moved 0.9 to 1.2 Å off their sites.", "At a charge of 0, DD-RSH-CAM leaves a force of 0.7 eV/Å, net of any in the perfect cell, on an atom of a localised state that misses being stable by 0.18 eV, so that state might gain up to some tenths of an eV by relaxing.", "At a charge of +1 at least one starting structure didn't settle, or rearranged the whole cell, and is left out. It didn't settle on every site, so a lower one may have been missed."]}, "run_times": {"this_property": ["Our DFT code, r²SCAN DFPT permittivity and Born charges with their ground state (76 atoms, 18 k-points, further k-points of its own for the field's response): 58 s on 16 vCPUs (Intel Xeon).", "Our DFT code, RPA@r²SCAN dielectric matrix at one q-point with its ground state (76 atoms, 1 k-point, 2,953 empty bands, 100 eV screening cutoff): 2.7 min on 16 vCPUs (Intel Xeon).", "Our DFT code, DD-RSH-CAM single point (76 atoms, 8 k-points): 2.1 min on 32 vCPUs (Intel Xeon).", "Our DFT code, r²SCAN single point, 2 runs (76 atoms): 9 s (18 k-points) and 29 s (60 k-points) on 16 vCPUs (Intel Xeon).", "Our DFT code, r²SCAN single point with band energies, 3 runs (76 atoms): from 8 s (18 k-points, bands at 5 k-points) to 42 s (18 k-points, bands at 68 k-points) on 16 vCPUs, summing to 73 s.", "Our DFT code, HSE06 single point (76 atoms, 8 k-points): 89 s on 32 vCPUs (Intel Xeon).", "Our DFT code, r²SCAN DFPT Γ-point phonons, permittivity and Born charges with their ground state (76 atoms, 18 k-points, further k-points of its own for the field's response): 4.8 min on 16 vCPUs (Intel Xeon).", "pydefect, finite-size charge corrections, 15 runs: 2 to 3 s each on 4 vCPUs, summing to 32 s.", "Its runs, timed or not, include those on the perfect crystal, and the semilocal search for the defect's structures."]}}